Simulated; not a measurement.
{"formula": "Ba2Sr3In4", "space_group": "P-3m1", "property": "Bader charges", "method": {"name": "r²SCAN, with Bader's analysis of the density", "program": "our DFT code", "known_error": "In our tests on over 100 crystals, our DFT code's and VASP's mean charges of an element differed by 0.01 e in the median, and by about 0.3 e at most, in perchlorates, where our DFT code's match a calculation with all the electrons."}, "notes": ["Sites are numbered by element in the order of the structure's list, and are given only where an element's atoms differ by 0.05 e or more.", "A Bader charge is not an oxidation state: in a salt it's usually smaller, and in an alloy it also counts how the atoms share the space.", "Our own script averages the atoms' charges, and gives any maximum of the density on a bond between two like atoms of a non-metal or metalloid to those atoms.", "Electrons between the atoms, as in an electride, count as an atom's unless the density has a maximum there."], "values": {"mean_charges_e": {"Ba": 1.04, "Sr": 1.24, "In": -1.45}, "charges_of_unlike_sites_e": {"Sr1": 1.3, "Sr2": 1.21, "In1": -1.58, "In2": -1.32}, "mean_basin_volumes_Å3": {"Ba": 33.0, "Sr": 24.7, "In": 50.9}}, "structure": {"cell": {"a": 5.869, "c": 11.518}, "sites": [["Ba", "2d", "1/3", "2/3", 0.2118], ["Sr", "1a", 0, 0, 0], ["Sr", "2d", "1/3", "2/3", 0.5961], ["In", "2c", 0, 0, 0.3718], ["In", "2d", "1/3", "2/3", 0.9097]], "relaxed_in": "r²SCAN", "starting_structure": "a calculated one from the Alexandria database"}, "ground_state": {"method": "r²SCAN", "program": "our DFT code", "energy_above_hull_meV_per_atom": 64, "magnetic_order": "none"}, "run_times": {"this_property": ["Our DFT code, r²SCAN single point with Bader charges (9 atoms, 375 k-points): 28 s on 4 vCPUs (AMD EPYC)."]}}